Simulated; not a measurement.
{"formula": "Ni3OF5", "space_group": "P1", "property": "relaxed structure and formation energy", "method": {"name": "r²SCAN+U (U = 2.4 eV on Ni)", "program": "dft", "known_error": "On oxides and halides with a U in our tests, it missed measured formation enthalpies by 0.03 eV per atom and volumes by 1% on average. Its competing phases and elements may have used one too. Put on one zero, their energies agreed within 0.13 meV per atom in nine of ten, but about one magnetic run in fifty ended in another state."}, "notes": ["A learned potential took the relaxation's first steps, and DFT finished it. No distortion of lower symmetry was looked for, except any that an order of spins or orbitals brings, so the crystal may be unstable against one.", "The hull is built from a list of measured and predicted phases of these elements, in the same method. Most of those were relaxed by a learned potential and then loosely by DFT, which in a few left the potential's cell as it was.", "The energies of the metals with a U, and of O₂, F₂ and Cl₂, each have a shift that is fitted to measured formation enthalpies.", "In our tests on fluorides of Cr and Co, the method favoured the metal's higher valence by about 0.2 eV per metal atom, which bears on the energy above the hull.", "A label such as Ni1 counts that element's sites, in the structure's order.", "The formation energy is relative to Ni's fitted energy, O₂'s fitted energy and F₂'s fitted energy.", "Its gap is called direct or indirect in the zone of the magnetic cell, which is twice as large as the crystal's primitive cell and folds its bands.", "In our tests on five chlorides and bromides, the gap in r²SCAN with a U was up to 1.5 eV too narrow. We have tested no fluoride, whose gap may be several eV too narrow.", "r²SCAN+U can choose the wrong magnetic order, or give one to a crystal that really has none."], "values": {"formation_energy_eV_per_atom": -1.995, "energy_above_hull_meV_per_atom": 68, "band_gap_eV": 1.34, "gap_is_direct": false, "least_direct_gap_eV": 1.36, "density_g_per_cm3": 4.81, "volume_Å3_per_atom": 11.02, "magnetic_order": "antiferromagnetic", "kind_of_order_is_decided_in_this_method": true, "net_moment_μB_per_formula_unit": 0.0, "dimensions_of_bonding": 3, "is_polar": true, "nearest_neighbours_Å": {"Ni–O": 1.93, "Ni–F": 1.98}, "neighbours": {"Ni1, Ni2, Ni4 and Ni6": "1 O at 1.93 to 1.94 Å and 5 F at 1.99 to 2.05 Å [NiOF₅ octahedron, angles 79 to 102°]", "Ni3": "6 F at 1.98 to 2.02 Å [NiF₆ octahedron, angles 79 to 102°]", "Ni5": "2 O at 1.94 Å and 4 F (1 at 2.00, 1 at 2.03 and 2 at 2.04 Å) [NiO₂F₄ octahedron, angles 79 to 102°]", "O1 and O2": "3 Ni at 1.93 to 1.94 Å", "F1, F2, F5 and F6": "3 Ni at 2.00 to 2.05 Å", "F3, F4, F7, F8, F9 and F10": "3 Ni at 1.98 to 2.03 Å"}, "shortest_distances_of_other_pairs_Å": {"Ni–Ni": 2.97}, "lowest_mixture_of_other_formulas": [{"formula": "NiF2", "space_group": "P4_2/mnm", "share_of_atoms": 0.833, "formation_energy_eV_per_atom": -2.309, "structure_is_from": "the Materials Project"}, {"formula": "Ni7O8", "space_group": "Fm-3m", "share_of_atoms": 0.119, "formation_energy_eV_per_atom": -1.166, "structure_is_from": "our own calculations"}, {"formula": "O2", "share_of_atoms": 0.048}], "energy_above_that_mixture_meV_per_atom": 68}, "structure": {"cell": {"a": 4.652, "b": 5.566, "c": 7.677, "alpha": 86.13, "beta": 90, "gamma": 90.03}, "sites": [["Ni", "1a", 0, 0, 0], ["Ni", "1a", 0, 0.6713, 0.3219], ["Ni", "1a", 0.5037, 0.4959, 0.9886], ["Ni", "1a", 0.512, 0.8402, 0.6576], ["Ni", "1a", 0.5253, 0.1594, 0.3291], ["Ni", "1a", 0.9984, 0.3237, 0.6537], ["O", "1a", 0.7041, 0.1272, 0.558], ["O", "1a", 0.8127, 0.961, 0.2259], ["F", "1a", 0.2026, 0.0323, 0.7651], ["F", "1a", 0.2043, 0.3657, 0.4215], ["F", "1a", 0.2064, 0.6982, 0.091], ["F", "1a", 0.3047, 0.8665, 0.4271], ["F", "1a", 0.3097, 0.5321, 0.7532], ["F", "1a", 0.3148, 0.1966, 0.0964], ["F", "1a", 0.704, 0.7953, 0.8912], ["F", "1a", 0.7044, 0.462, 0.2222], ["F", "1a", 0.8083, 0.6277, 0.5572], ["F", "1a", 0.8119, 0.2981, 0.8909]], "relaxed_in": "r²SCAN+U (U = 2.4 eV on Ni)", "before_relaxation": {"source": "a calculated one from the Alexandria database", "space_group": "P1", "cell": {"a": 4.7, "b": 5.629, "c": 7.765, "alpha": 86.22, "beta": 89.99, "gamma": 89.97}, "sites": [["Ni", "1a", 0, 0, 0], ["Ni", "1a", 0.0008, 0.67, 0.3234], ["Ni", "1a", 0.503, 0.4964, 0.9899], ["Ni", "1a", 0.5101, 0.8397, 0.6591], ["Ni", "1a", 0.5233, 0.1608, 0.3296], ["Ni", "1a", 0.9984, 0.3261, 0.6553], ["O", "1a", 0.7031, 0.1288, 0.5582], ["O", "1a", 0.8116, 0.9619, 0.227], ["F", "1a", 0.2015, 0.0346, 0.7652], ["F", "1a", 0.2041, 0.3667, 0.4232], ["F", "1a", 0.2061, 0.7001, 0.0925], ["F", "1a", 0.3045, 0.8686, 0.4278], ["F", "1a", 0.3094, 0.5334, 0.7552], ["F", "1a", 0.3131, 0.1986, 0.0973], ["F", "1a", 0.7024, 0.7956, 0.8924], ["F", "1a", 0.7036, 0.4632, 0.2226], ["F", "1a", 0.8084, 0.6296, 0.5574], ["F", "1a", 0.8107, 0.2978, 0.8918]]}}, "notes_on_the_results": {"notes": ["Through their 1 O and 5 F, Ni1, Ni2, Ni4 and Ni6 each share edges with 2 Ni, and corners with 8 Ni (Ni–O/F–Ni 127 to 134°). Through its 6 F, Ni3 shares edges with 2 Ni, and corners with 8 Ni (Ni–F–Ni 128 to 133°). Through its 2 O and 4 F, Ni5 shares edges with 2 Ni, and corners with 8 Ni (Ni–O/F–Ni 128 to 133°).", "Another structure of this formula, one from the Materials Project in space group Amm2, is level with the crystal, and has nearly the same volume.", "Occupations of the d shells' natural orbitals, out of 1 for each spin, with U = 2.4 eV on Ni: Ni1, majority 1.00 × 5 and minority 1.00 × 2, 0.93, 0.14, 0.10; Ni2, majority 1.00 × 5 and minority 1.00 × 2, 0.93, 0.14, 0.11; Ni3, majority 1.00 × 5 and minority 1.00 × 3, 0.10 × 2; Ni4, majority 1.00 × 5 and minority 1.00 × 2, 0.93, 0.14, 0.10. Other sites are left out."]}, "run_times": {"relaxation_and_ground_state": ["The learned potential PET-OMat, first guess at the structure, which DFT may not use (18 atoms): 12 s on 4 vCPUs (AMD EPYC).", "r²SCAN+U single point, 56 runs (spin-polarised): from 8 s (18 atoms, 48 k-points, light settings) to 4.8 min (36 atoms, 100 k-points) on 16 vCPUs (AMD EPYC), summing to 25 min.", "r²SCAN+U single point (18 atoms, 48 k-points, light settings): 19 s on 4 vCPUs (AMD EPYC).", "r²SCAN+U relaxation, 3 runs (spin-polarised): from 20 s (18 atoms, 48 k-points, 5 steps) to 1.9 min (36 atoms, 100 k-points, 4 steps) on 16 vCPUs (AMD EPYC), summing to 2.8 min.", "r²SCAN+U single point with band energies, 2 runs (36 atoms, 100 k-points, spin-polarised): 2.0 min (bands at 53 k-points) and 2.9 min (bands at 105 k-points) on 16 vCPUs (AMD EPYC).", "Together these used 8.8 vCPU-hours."]}}